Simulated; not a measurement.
{"formula": "Ba3Bi2O6", "space_group": "I4/mmm", "property": "effective masses", "method": {"name": "r²SCAN without spin–orbit coupling or phonons, as the bare bands' conductivity masses, averaged over each edge's carriers at 300 K", "program": "The DFT code and BoltzTraP2 26.3.1", "known_error": "In our tests against HSE06 with spin–orbit coupling, r²SCAN's mean masses were 8% off for the electrons of 12 semiconductors and 13% off for the holes of nine, which were mostly too light."}, "notes": ["A carrier's mass is the harmonic mean over directions.", "The distance to the next band is the least at one k-point, among the states within 0.1 eV of the edge.", "Spin–orbit coupling on its heavy atoms can change the masses markedly.", "Values are capped at 50 mₑ. A heavier mass is only rough, and the interpolation's noise can make it far too light.", "Coordinates of k are in the reciprocal axes of the conventional cell."], "caution": "The crystal's structure or ground state is in some doubt; see the notes after the results.", "structure": {"cell": {"a": 4.569, "c": 20.377}, "sites": [["Ba", "2a", 0, 0, 0], ["Ba", "4e", 0, 0, 0.1808], ["Bi", "4e", 0, 0, 0.4067], ["O", "4e", 0, 0, 0.3041], ["O", "8g", 0, 0.5, 0.0927]], "relaxed_in": "r²SCAN", "starting_structure": "a calculated one, made by putting other elements into a structure from the Materials Project or the Crystallography Open Database and relaxing it with the learned potential PET-OMat"}, "values": {"electron_mass_mₑ": 0.63, "electron_masses_by_direction_mₑ": {"in the ab plane": 0.43, "along c": 14}, "electron_density_of_states_mass_mₑ": 2.6, "effective_density_of_conduction_states_at_300_K_per_cm3": 1e+20, "conduction_bottom_at": "near k = (0.35, 0.35, 0)", "distance_to_the_next_conduction_band_eV": 1.05, "hole_mass_mₑ": 0.25, "hole_masses_by_direction_mₑ": {"in the ab plane": 0.16, "along c": "over 50"}, "hole_density_of_states_mass_mₑ": 0.77, "effective_density_of_valence_states_at_300_K_per_cm3": 1.7e+19, "valence_top_at": "zone-boundary point k = (0.5, 0.5, 0)", "distance_to_the_next_valence_band_eV": 1.4}, "ground_state": {"method": "r²SCAN", "program": "dft", "energy_above_hull_meV_per_atom": 42, "magnetic_order": "none"}, "notes_on_the_results": {"notes": ["Holes, whose edge lies at the zone-boundary point k = (0.5, 0.5, 0): 0.16 mₑ in the ab plane and 630 along c, with a harmonic mean of 0.25. Their density-of-states mass, with all bands and valleys, is 0.77 mₑ. At the edge's own wavevector, the next band lies 1.48 eV lower. Among the states within 0.1 eV of the edge, that vertical distance falls to about 1.40 eV.", "The remaining notes are on the crystal's structure and ground state.", "The crystal lies 42 meV per atom above another structure of this formula, one built by analogy with a form of Ba₃Sb₂O₆, in space group P-1.", "At its size, the gap in r²SCAN is typically 20 to 40% too narrow, by our tests, and can be under half the real one."]}, "run_times": {"this_property": ["r²SCAN single point with band energies, 2 runs (11 atoms, 100 k-points): 8 s (bands at 2 k-points) and 9 s (bands at 30 k-points) on 4 vCPUs (AMD EPYC).", "r²SCAN single point with band energies, 5 runs (11 atoms, 100 k-points): from 7 s (bands at 119 k-points) to 11 s (bands at 320 k-points) on 16 vCPUs (AMD EPYC), summing to 49 s.", "BoltzTraP2, band interpolation and Boltzmann transport (11 atoms, 2 bands, 618 irreducible k-points): 12 s on 4 vCPUs (AMD EPYC).", "Together these used 15 vCPU-minutes."]}}